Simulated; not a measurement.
{"formula": "Y3Ag4SnS8", "space_group": "R-3m", "property": "optical response and colour of a metal", "method": {"name": "r²SCAN", "program": "dft", "known_error": "In our tests on 21 metals, its reflectance near 633 nm missed the measured one by 4 percentage points in the median, but by 19 to 28 in copper, TiN and AuAl₂, and in an earlier test by 38 in VN."}, "notes": ["The spectrum is that of independent particles, without local fields or spin–orbit coupling. The free electrons' damping isn't calculated, but taken as 0.1 eV. The transitions between bands are smeared by 0.1 eV, and their lifetimes, which would smooth peaks and dips, are left out.", "A reflectance is a flat surface's at normal incidence, and the colour is that of its mirror reflection in daylight. They and ε are means over polarisations. The film is free-standing and has that mean ε, and the sunlight is AM1.5G. The sphere is far smaller than the wavelength, and a value for a range is a mean over photon energy. The dip is the lowest clear local minimum from 390 to 750 nm, and its place is only rough.", "r²SCAN puts the filled d bands of Ag too high, so any transitions from them begin too low, in a true metal by some tenths of an eV.", "The lowest plasmon is taken as the first energy at which ε₁ rises through zero with an ε₂ under 2, or under 5 if that zero is sharp. The strongest peak of energy loss can lie far higher."], "structure": {"cell": {"a": 7.967, "c": 18.53}, "sites": [["Ag", "3a", 0, 0, 0], ["Ag", "9e", 0.5, 0, 0], ["Y", "9d", 0.5, 0, 0.5], ["Sn", "3b", 0, 0, 0.5], ["S", "6c", 0, 0, 0.2466], ["S", "18h", 0.1655, 0.8345, 0.581]], "relaxed_in": "r²SCAN", "starting_structure": "a calculated one from the Alexandria database"}, "values": {"unscreened_plasma_energy_of_free_electrons_eV": 2.22, "least_unscreened_plasma_energy_over_polarisations_eV": 1.56, "polarisation_of_plasmon_and_onset": "across c", "lowest_plasmon_eV": 0.8, "interband_onset_eV": 1.02, "width_of_clear_window_above_plasmon_eV": 0.22, "reflectance_percent": {"450 nm": 25, "550 nm": 22, "633 nm": 27, "650 nm": 27}, "permittivity_at_633_nm": {"ε1": 8.7, "ε2": 3.7}, "dip_in_reflectance": {"wavelength_nm": 550, "reflectance_percent": 22}, "interband_ε2": {"0.5 eV": 0.0, "0.75 eV": 0.08, "1 eV": 0.67, "1.25 eV": 1.0, "1.5 eV": 1.2, "2 eV": 3.9, "3 eV": 3.5, "5 eV": 9.6}, "colour_CIELAB": {"L*": 56, "a*": 5, "b*": -2, "C*": 5}, "sunlight_absorbed_by_an_opaque_piece_percent": 75, "daylight_through_a_10_nm_film_percent": 66, "width_of_hyperbolic_range_eV": 0.16, "absorption_of_a_small_sphere_in_water_um2_per_um3": {"400 to 700 nm": 5.4, "700 to 1350 nm": 2.0}, "mean_interband_ε2_from_800_to_2500_nm": 0.61}, "ground_state": {"method": "r²SCAN", "program": "dft", "energy_above_hull_meV_per_atom": 43, "magnetic_order": "none"}, "notes_on_the_results": {"notes": ["The free electrons' plasma energy is 2.22 eV (2.5 across c and 1.6 along c). The plasmon is given for light polarised across c, where the crystal conducts best. With the transitions between bands, the lowest plasmon lies at 0.80 eV, where that polarisation's ε₁ rises through zero and ε₂, with the free electrons' part, is 1.4. By axis, the lowest plasmons are: 0.80 eV across c and 0.53 eV along c.", "Up to 8 eV, the mean ε₂ of the transitions between bands has local peaks of 4.2 at 2.1 eV and 11 at 5.5 eV. For light polarised across c, the ε₂ of the transitions between bands first reaches 1 at 1.02 eV. It stays under 1 from the plasmon up to 1.02 eV, which is a clear window of 0.22 eV.", "Between 0.5 and 5 eV, a small sphere of it in water absorbs with its most prominent peak at 0.69 eV, where its cross-section for each volume is 27 μm² per μm³ and ε is −3.5 + 1.9i for the polarisation that absorbs most. The sphere's plasmon needs ε₁ near −3.5 and a small ε₂.", "From 0.58 eV to 0.74 eV the crystal is hyperbolic: ε₁ is negative for one polarisation and positive for another, and in both larger in size than ε₂. The loss matters least at 0.63 eV, where ε is −6.1 + 2.4i across c and 2.4 + 0.95i along c. Its lower end is set by the positive ε₁, and just beyond it ε is 1.0 + 1.3i along c. Its upper end is set by the negative ε₁, and just beyond it ε is −1.4 + 1.5i across c.", "The remaining notes are on the crystal's structure and ground state.", "The ground state's Fermi level lies about 0.7 eV below a gap of about 1.0 eV, with 1 hole between them for every 16 atoms."]}, "run_times": {"this_property": ["r²SCAN single point with independent-particle optics (16 atoms, 6×6×6 k-mesh, 198 bands, k·p interpolation between the k-points): 2.7 min on 4 vCPUs (Intel Xeon)."]}}